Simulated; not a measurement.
{"formula": "TiTaO4", "space_group": "I4_1md", "property": "electronic permittivity and Born charges", "method": {"name": "HSE06 perturbation theory, with the ions held, on the structure from r²SCAN+U (U = 1.4 eV on Ti), in its magnetic order and averaged over that order's domains", "program": "dft", "known_error": "In our tests of HSE06 on 15 magnetic insulators, beside four in which it gave no value or didn't finish, the electronic permittivity was typically 6% from the measured one, and no crystal's mean error was much over 10%, except in two compounds of Eu, whose values were 20 and 51% too high."}, "notes": ["The indices and the reflectance, at normal incidence, hold well below the gap and above the vibrations, and the polarisability is by Clausius and Mossotti's relation. A single permittivity is a mean over directions, and the single index and the reflectance follow from the mean electronic permittivity. The principal indices are listed lowest first, and the birefringence is their spread.", "Tensors have x along a and y in the plane of a and b, and a Born tensor is that of the atom at its site's listed position, with a row for each direction of the field. An element's sites are numbered in the structure's order.", "The structure's stability wasn't tested in HSE06.", "The values leave out spin–orbit coupling.", "The remaining notes are on the crystal's structure and ground state.", "r²SCAN+U can choose the wrong magnetic order, or give one to a crystal that really has none.", "A U can give moments to a compound with one d electron that really has none, as it does the metal SrVO₃, and VO₂, whose ions really pair."], "caution": "Some of these results are doubtful; see the notes after them.", "structure": {"cell": {"a": 6.655, "c": 6.192}, "sites": [["Ti", "4a", 0, 0, 0], ["Ta", "4a", 0, 0, 0.4887], ["O", "8b", 0, 0.1981, 0.7373], ["O", "8b", 0, 0.2017, 0.2631]], "relaxed_in": "r²SCAN+U (U = 1.4 eV on Ti)", "starting_structure": "a calculated one from the Materials Project"}, "values": {"electronic_permittivity": 4.94, "refractive_index": 2.22, "principal_refractive_indices": [2.183, 2.183, 2.303], "birefringence": 0.121, "reflectance_below_the_gap": 0.144, "electronic_polarisability_Å3_per_formula_unit": 9.3, "electronic_permittivity_tensor": [[4.76, 0, 0], [0, 4.76, 0], [0, 0, 5.31]], "born_charges_e": [{"site": "Ti", "mean": 4.01, "tensor": [[5.56, 0, 0], [0, 2.63, 0], [0, 0, 3.84]]}, {"site": "Ta", "mean": 7.24, "tensor": [[7.45, 0, 0], [0, 6.75, 0], [0, 0, 7.51]]}, {"site": "O1", "mean": -2.97, "tensor": [[-1.36, 0, 0], [0, -4.53, -0.61], [0, -0.18, -3.02]]}, {"site": "O2", "mean": -2.65, "tensor": [[-1.27, 0, 0], [0, -4.04, 0.79], [0, 0.2, -2.65]]}]}, "ground_state": {"method": "r²SCAN+U", "program": "dft", "energy_above_hull_meV_per_atom": 0, "magnetic_order": "antiferromagnetic"}, "notes_on_the_results": {"notes": ["Where the gap without exact exchange is narrow or closed, as it is here, HSE06's electronic permittivity can be far off."]}, "run_times": {"this_property": ["HSE06 single point (24 atoms, 32 k-points, spin-polarised): 5.4 min on 16 vCPUs (Intel Xeon).", "HSE06 DFPT permittivity and Born charges with their ground state (24 atoms, 32 k-points, spin-polarised): 89 min on 16 vCPUs (Intel Xeon).", "Together these used 25 vCPU-hours."]}}